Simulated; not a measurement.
{"formula": "CaRhSi2", "space_group": "Pnma", "property": "Bader charges", "method": {"name": "r²SCAN, with Bader's analysis of the density", "program": "our DFT code", "known_error": "In our tests on over 100 crystals, our DFT code's and VASP's mean charges of an element differed by 0.01 e in the median, and by about 0.3 e at most, in perchlorates, where our DFT code's match a calculation with all the electrons."}, "notes": ["Sites are numbered by element in the order of the structure's list, and are given only where an element's atoms differ by 0.05 e or more.", "A Bader charge is not an oxidation state: in a salt it's usually smaller, and in an alloy it also counts how the atoms share the space.", "Our own script averages the atoms' charges, and gives any maximum of the density on a bond between two like atoms of a non-metal or metalloid to those atoms.", "Electrons between the atoms, as in an electride, count as an atom's unless the density has a maximum there."], "caution": "The crystal's structure or ground state is in some doubt; see the notes after the results.", "structure": {"cell": {"a": 7.29, "b": 3.864, "c": 10.187}, "sites": [["Ca", "4c", 0.1364, 0.25, 0.1264], ["Rh", "4c", 0.0096, 0.25, 0.6177], ["Si", "4c", 0.1734, 0.25, 0.8205], ["Si", "4c", 0.1843, 0.25, 0.4247]], "relaxed_in": "r²SCAN", "starting_structure": "a calculated one from the Alexandria database"}, "values": {"mean_charges_e": {"Ca": 1.38, "Rh": -1.05, "Si": -0.16}, "charges_of_unlike_sites_e": {"Si1": -0.4, "Si2": 0.07}, "mean_basin_volumes_Å3": {"Ca": 13.2, "Rh": 21.2, "Si": 18.7}}, "ground_state": {"method": "r²SCAN", "program": "our DFT code", "energy_above_hull_meV_per_atom": 51, "magnetic_order": "none"}, "notes_on_the_results": {"notes": ["The remaining notes are on the crystal's structure and ground state.", "The crystal lies 51 meV per atom above another structure of this formula, one from Alexandria in space group P2_1/m."]}, "run_times": {"this_property": ["Our DFT code, r²SCAN single point with Bader charges (16 atoms, 336 k-points): 23 s on 16 vCPUs (Intel Xeon)."]}}